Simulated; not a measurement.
{"formula": "SrCd2Sb2", "space_group": "P-3m1", "property": "relaxed structure and ground state", "method": {"name": "revTPSS", "program": "VASP 6.6.1", "in_general": "The crystal is relaxed with density functional theory in VASP, a plane-wave PAW code, using revTPSS, a meta-GGA functional, with spin. DFT starts from a learned potential's guess (PET-MAD or PET-OMat) where that lies near the starting structure, and from the starting structure too where the guess goes far. A few collinear magnetic orders are tried wherever a moment survives, and the relaxation keeps the starting symmetry unless such an order lowers it. All this is at 0 K, for perfectly ordered crystals, without zero-point energy, spin–orbit coupling, a Hubbard U or long-range dispersion forces. VASP gives the energies, forces and stresses, and our own optimiser moves the atoms and the cell, with the stress corrected for the finite cutoff.", "caveats": ["In our tests this functional took one or more elements, which it isn't run on, to energies that seem too low by over 0.1 eV per atom. A compound could do the same."]}, "values": {"volume_Å3_per_atom": 30.13, "density_g_per_cm3": 6.13, "formation_energy_eV_per_atom": -0.503, "band_gap_eV": 0.14, "least_direct_gap_eV": 0.21, "magnetic_order": "none"}, "structure": {"cell": {"a": 4.727, "c": 7.787}, "sites": [["Sr", "1a", 0, 0, 0], ["Cd", "2d", "1/3", "2/3", 0.3719], ["Sb", "2d", "1/3", "2/3", 0.7506]], "relaxed_in": "revTPSS", "starting_structure": "a measured one from the Crystallography Open Database", "before_relaxation": {"space_group": "P-3m1", "cell": {"a": 4.709, "c": 7.822}, "sites": [["Sr", "1a", 0, 0, 0], ["Cd", "2d", "1/3", "2/3", 0.3692], ["Sb", "2d", "1/3", "2/3", 0.7492]]}}, "measured": ["Measured at an unlisted temperature: a = 4.709 Å and c = 7.822 Å (Zeitschrift für Naturforschung B 33, 382, 1978; COD 7221362). The relaxed volume is 0.3% larger. In the measured cell, the relaxed fractional coordinates put every atom within 0.03 Å of its measured place."], "notes_on_the_results": {"notes": ["Relaxed SrCd₂Sb₂: space group P-3m1, 5 atoms in the primitive cell, 30.13 Å³ per atom, 6.13 g/cm³", "Neighbours: Sr has 6 Sb at 3.35 Å [octahedron]. Cd has 4 Sb (3 at 2.89 and 1 at 2.95 Å) and 3 Cd at 3.38 Å. Sb has 4 Cd (3 at 2.89 and 1 at 2.95 Å) and 3 Sr at 3.35 Å. The shortest Sr–Cd distance is 3.98 Å.", "Formation energy: −0.503 eV per atom, from fcc Sr (space group Fm-3m), hcp Cd (space group P6_3/mmc) and rhombohedral Sb (space group R-3m).", "Magnetism: no moments survive from a start with parallel spins.", "Band gap (revTPSS): 0.14 eV, indirect, from Γ to a point near k = (0, 0, 0.18). At their nearest, the two edges' k-points lie 0.15 Å⁻¹ apart. The least direct gap is 0.21 eV, at a point near k = (0, 0, 0.09). Here k is in the reciprocal axes of the conventional cell."]}, "run_times": {"this_calculation": ["VASP, revTPSS single point, 3 runs (5 atoms): from 2.2 min (196 k-points) to 3.6 min (36 k-points, spin-polarised, light settings) on 4 vCPUs (AMD EPYC), summing to 8.3 min.", "The learned potential PET-OMat, finite-difference Hessian to precondition DFT's relaxation (5 atoms): 9 s on 4 vCPUs (AMD EPYC).", "VASP, revTPSS relaxation (5 atoms, 75 k-points, 4 steps): 3.9 min on 4 vCPUs (AMD EPYC).", "VASP, revTPSS single point with band energies (5 atoms, 196 k-points, bands at 179 k-points): 18 min on 4 vCPUs (Intel Xeon).", "Together these used 2.0 vCPU-hours."]}}